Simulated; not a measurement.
{"formula": "VNi6Rh", "space_group": "Amm2", "property": "electric field gradients and quadrupole couplings", "method": {"name": "r²SCAN", "program": "our DFT code", "known_error": "In our tests on 74 crystals, none a known magnet or with a U, 83 quadrupole couplings lay typically 10% from the measured ones, but small ones can be far off, and in four salts with nearly degenerate d orbitals Fe's Mössbauer splittings were mostly 1.6 to 3 times too large."}, "notes": ["The gradients are for atoms at rest. Vzz is the tensor's principal value of largest size. A coupling is the size of eQVzz/h, for the isotope's tabulated quadrupole moment Q (Stone, IAEA, INDC(NDS)-0833, 2021). A site's number counts its element's sites in the structure's order.", "The gradient at Ni1, Ni2, Ni3 and Ni4 is less sure than the known error says. In our repeats of gradients over 0.3 × 10²¹ V/m² that passed our other checks, our DFT code's and VASP's sizes differed by over a quarter at 17 of 48 sites of Ni and 12 of 44 of Ir, against 4% of all others.", "The gradients are those of the magnetic state, whose order, uneven filling of the orbitals or slight distortion can give a site a gradient or an asymmetry that the structure's symmetry forbids. Where it makes a site's atoms differ, the largest is given. An NQR line leaves out the hyperfine field of that order, which would split it.", "The remaining notes are on the crystal's structure and ground state.", "r²SCAN can give a metal moments that are too large, or that the real one lacks, and can choose the wrong order."], "caution": "Some of these results are doubtful; see the notes after them.", "structure": {"cell": {"a": 4.082, "b": 4.988, "c": 8.808}, "sites": [["V", "2a", 0, 0, 0], ["Ni", "2b", 0.5, 0, 0.1623], ["Ni", "2b", 0.5, 0, 0.6667], ["Ni", "4d", 0, 0.2485, 0.7505], ["Ni", "4e", 0.5, 0.2485, 0.9094], ["Rh", "2a", 0, 0, 0.5017]], "relaxed_in": "r²SCAN", "starting_structure": "a calculated one from the Alexandria database"}, "values": {"sites": {"V": {"Vzz_1e21_V_per_m2": 0.27, "asymmetry": 0.37, "Vzz_axis": "along c", "isotope": "51V", "quadrupole_coupling_size_MHz": 0.337, "highest_NQR_line_MHz": 0.071}, "Ni1": {"Vzz_1e21_V_per_m2": -2.24, "asymmetry": 0.3, "isotope": "61Ni", "quadrupole_coupling_size_MHz": 8.76, "highest_NQR_line_MHz": 4.45}, "Ni2": {"Vzz_1e21_V_per_m2": -0.47, "asymmetry": 0.8, "isotope": "61Ni", "quadrupole_coupling_size_MHz": 1.82, "highest_NQR_line_MHz": 1.01}, "Ni3": {"Vzz_1e21_V_per_m2": 2.2, "asymmetry": 0.29, "isotope": "61Ni", "quadrupole_coupling_size_MHz": 8.6, "highest_NQR_line_MHz": 4.36}, "Ni4": {"Vzz_1e21_V_per_m2": -1.37, "asymmetry": 0.44, "isotope": "61Ni", "quadrupole_coupling_size_MHz": 5.37, "highest_NQR_line_MHz": 2.77}, "Rh": {"Vzz_1e21_V_per_m2": 7.31, "asymmetry": 0.53}}}, "ground_state": {"method": "r²SCAN", "program": "our DFT code", "energy_above_hull_meV_per_atom": 83, "magnetic_order": "ferrimagnetic"}, "notes_on_the_results": {"notes": ["By Löwdin's projections, V's d orbitals hold 3.91 electrons, and dxy + dx²−y² − (dxz + dyz)/2 − dz² is −0.02, with z along the axis of Vzz. These counts move charge from anions to cations, so they compare only between sites with like neighbours, and to about 0.03 electron. A positive imbalance makes Vzz more positive, but uneven p orbitals, which aren't counted, often outweigh it.", "At Ni1, Ni2, Ni3, Ni4 and Rh, a coarser mesh of k-points may change the gradient by up to a quarter, or by 0.04 × 10²¹ V/m² where it is small.", "Where the asymmetry is near 1, Vzz's sign and axis say little."]}, "run_times": {"this_property": ["Our DFT code, r²SCAN single point with electric field gradients, 2 runs (8 atoms, spin-polarised): 2.3 min (2,048 k-points) and 4.4 min (4,320 k-points) on 16 vCPUs (AMD EPYC).", "Our DFT code, r²SCAN single point (8 atoms, 960 k-points, spin-polarised): 90 s on 16 vCPUs (AMD EPYC).", "Together these used 2.2 vCPU-hours."]}}